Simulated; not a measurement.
{"formula": "Mg2HgZnS4", "space_group": "I-42m", "property": "point defect", "of": {"defect": "Mn on Mg's site"}, "method": {"name": "HSE06 supercell at one k-point, with the atoms held where r²SCAN left them after a search in PBEsol, and corrected for its size", "program": "VASP 6.6.1, with our DFT code for the band gap and the permittivities, and pydefect 0.10.1 for the correction", "known_error": "Twelve levels of V to Ni in five semiconductors, none an oxide or halide, lay 0.2 eV too near the valence band on average and up to 0.75."}, "notes": ["Charges from +3 to −1 were calculated, in a supercell of 48 atoms whose images lie 10.6 Å apart. There, at one mean-value k-point, away from Γ, VASP relaxed 23 defect structures with PBEsol, and then, with r²SCAN, the best at each charge that the defect held. A relaxation stops, often at its first step in the second functional, once it is predicted to gain under 4 meV more in the first or 8 meV in the second, and that gain is counted. One that runs out of steps may have up to 50 meV left. The size correction (after Kumagai and Oba) uses a static permittivity of 9.2 to 9.3 by axis.", "Where Mn has a partly filled d or f shell, its levels are less sure, since its structures and spins come from semilocal functionals, and a hybrid too can misplace such a shell.", "Only the nearest neighbours are listed, so longer bonds may be left out.", "The remaining notes are on the crystal's structure and ground state.", "The gap in r²SCAN is typically 20 to 30% too narrow, by our tests."], "caution": "Some of these results are doubtful; see the notes after them.", "values": {"host_band_gap_eV": 2.79, "stable_charges": [1, 0], "transition_levels": [{"charges": "+1/0", "above_valence_band_eV": 0.12, "below_conduction_band_eV": 2.67}]}, "structure": {"cell": {"a": 5.691, "c": 11.155}, "sites": [["Mg", "4d", 0, 0.5, 0.25], ["Hg", "2a", 0, 0, 0], ["Zn", "2b", 0, 0, 0.5], ["S", "8i", 0.2326, 0.2326, 0.374]], "relaxed_in": "r²SCAN", "starting_structure": "a calculated one from the Alexandria database"}, "ground_state": {"method": "r²SCAN", "program": "our DFT code", "energy_above_hull_meV_per_atom": 29, "magnetic_order": "none"}, "notes_on_the_results": {"notes": ["VASP then ran HSE06 on four of the defect's structures and on the perfect cell, with the atoms held. Those are the states that were stable in r²SCAN or might become so, with any other spin that lay lowest in PBEsol but that neither of the two could hold, and the hybrid hasn't tested any other charge. The valence-band top is the perfect cell's highest level, moved by r²SCAN's step from its k-point to the true top, and the gap of 2.8 eV is HSE06's by our DFT code. These values leave out spin–orbit coupling, which hardly changes the ground state's gap.", "As the Fermi level rises through the gap, the defect's charge goes from +1 to 0. (+1/0) lies 0.12 eV above the valence-band top and 2.67 eV below the conduction-band bottom. No negative state was found to be stable in the gap.", "Counting from the valence-band top, the study from r²SCAN's energies, in the same gap, has (+2/+1) at 0.08 eV; (+1/0) at 0.53 eV.", "At a charge of +1, with four unpaired electrons and 92% of the atoms' spin on one Mn, it has 4 S at 2.35 Å, where Mg had 4 S at 2.45 Å. At a charge of 0, with five unpaired electrons and 98% of the atoms' spin on one Mn, it has 4 S at 2.43 Å, where Mg had 4 S at 2.45 Å.", "HSE06 often makes so wide a gap too narrow, by a few tenths of an eV or, in the widest, by over 2 eV, so levels may lie further from one edge or both than is given, and one just inside the true gap may be missed."]}, "run_times": {"this_property": ["Our DFT code, r²SCAN single point (8 atoms, 75 k-points): 4 s on 4 vCPUs (AMD EPYC).", "Our DFT code, HSE06 single point (8 atoms, 75 k-points): 25 s on 16 vCPUs (AMD EPYC).", "Our DFT code, r²SCAN single point with band energies (8 atoms, 5×5×5 k-mesh, bands at 4 k-points): 6 s on 4 vCPUs (AMD EPYC).", "Our DFT code, r²SCAN DFPT Γ-point phonons, permittivity and Born charges with their ground state (8 atoms, 75 k-points, further k-points of its own for the field's response): 23 s on 16 vCPUs (AMD EPYC).", "pydefect, finite-size charge corrections, 26 runs: 2 to 4 s each on 4 vCPUs, summing to 66 s.", "Its runs, timed or not, include those on the perfect crystal, and the semilocal search for the defect's structures."]}}